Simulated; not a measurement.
{"formula": "Ba2InSn3", "space_group": "Fmmm", "property": "electric field gradients and quadrupole couplings", "method": {"name": "r²SCAN", "program": "dft", "known_error": "In our tests on 74 crystals, 83 quadrupole couplings of various elements lay typically 10% from the measured ones, and within 25% four times in five, though small ones can be far off."}, "notes": ["The gradients are for atoms at rest. Vzz is the tensor's principal value of largest size. A coupling is the size of eQVzz/h, for the isotope's tabulated quadrupole moment Q (Stone, IAEA, INDC(NDS)-0833, 2021). A site's number counts its element's sites in the structure's order.", "Spin–orbit coupling is left out, which can move the gradients at and beside In and Sn. In our tests it moved some heavy elements' by next to nothing, and Bi's in Bi₂Se₃ by over half.", "At Ba1, Ba2, Sn1 and Sn2, a coarser mesh of k-points may change the gradient by up to a quarter, or by 0.04 × 10²¹ V/m² where it is small."], "caution": "Some of these results are doubtful; see the notes after them.", "structure": {"cell": {"a": 10.066, "b": 10.26, "c": 16.671}, "sites": [["Ba", "8f", 0.25, 0.25, 0.25], ["Ba", "8g", 0.2422, 0, 0], ["In", "8i", 0, 0, 0.3353], ["Sn", "8i", 0, 0, 0.165], ["Sn", "16m", 0, 0.2435, 0.4143]], "relaxed_in": "r²SCAN", "starting_structure": "a calculated one from the Alexandria database"}, "values": {"sites": {"Ba1": {"Vzz_1e21_V_per_m2": -3.15, "asymmetry": 0.39, "isotope": "137Ba", "quadrupole_coupling_size_MHz": 18.0, "highest_NQR_line_MHz": 9.2}, "Ba2": {"Vzz_1e21_V_per_m2": -3.2, "asymmetry": 0.27, "isotope": "137Ba", "quadrupole_coupling_size_MHz": 18.3, "highest_NQR_line_MHz": 9.24}, "In": {"Vzz_1e21_V_per_m2": -3.15, "asymmetry": 0.25, "Vzz_axis": "along c (towards a neighbouring Sn)", "isotope": "115In", "quadrupole_coupling_size_MHz": 58.8, "highest_NQR_line_MHz": 9.76}, "Sn1": {"Vzz_1e21_V_per_m2": -15.7, "asymmetry": 0.9}, "Sn2": {"Vzz_1e21_V_per_m2": -13.3, "asymmetry": 0.35}}}, "ground_state": {"method": "r²SCAN", "program": "dft", "energy_above_hull_meV_per_atom": 89, "magnetic_order": "none"}, "notes_on_the_results": {"notes": ["At In, a coarser mesh of k-points changes the gradient by 5%.", "By Löwdin's projections, In's p orbital along the axis of Vzz holds 0.70 electrons, and the two across it 0.72 each on average. These counts move charge from anions to cations, so they compare only between sites with like neighbours, and to about 0.03 electron. In our tests an imbalance of under 0.2 electron followed the gradient poorly.", "Where the asymmetry is near 1, Vzz's sign and axis say little.", "The remaining notes are on the crystal's structure and ground state.", "Another structure of this formula, one from Alexandria in space group Cm, lies 63 meV per atom below the crystal."]}, "run_times": {"this_property": ["r²SCAN single point with electric field gradients, 2 runs (12 atoms): 16 s (200 k-points) and 37 s (512 k-points) on 16 vCPUs (Intel Xeon).", "r²SCAN single point (12 atoms, 200 k-points): 43 s on 16 vCPUs (Intel Xeon).", "Together these used 26 vCPU-minutes."]}}